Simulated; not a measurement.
{"formula": "SrNi6Si4", "space_group": "P-6m2", "property": "electric field gradients and quadrupole couplings", "method": {"name": "r²SCAN", "program": "our DFT code", "known_error": "In our tests on 74 crystals, 83 quadrupole couplings of various elements lay typically 10% from the measured ones, and within 25% four times in five, though small ones can be far off."}, "notes": ["The gradients are for atoms at rest. Vzz is the tensor's principal value of largest size. A coupling is the size of eQVzz/h, for the isotope's tabulated quadrupole moment Q (Stone, IAEA, INDC(NDS)-0833, 2021). A site's number counts its element's sites in the structure's order."], "caution": "Some of these results are doubtful; see the notes after them.", "structure": {"cell": {"a": 6.618, "c": 3.742}, "sites": [["Sr", "1a", 0, 0, 0], ["Ni", "3j", 0.5347, 0.4653, 0], ["Ni", "3k", 0.2076, 0.7924, 0.5], ["Si", "1c", "1/3", "2/3", 0], ["Si", "3k", 0.7984, 0.2016, 0.5]], "relaxed_in": "r²SCAN", "starting_structure": "a calculated one from the Alexandria database"}, "values": {"sites": {"Sr": {"Vzz_1e21_V_per_m2": -2.3, "asymmetry": 0.0, "isotope": "87Sr", "quadrupole_coupling_size_MHz": 16.9, "highest_NQR_line_MHz": 2.82}, "Ni1": {"Vzz_1e21_V_per_m2": -1.64, "asymmetry": 0.44, "Vzz_axis": "at right angles to c", "isotope": "61Ni", "quadrupole_coupling_size_MHz": 6.42, "highest_NQR_line_MHz": 3.31}, "Ni2": {"Vzz_1e21_V_per_m2": -3.76, "asymmetry": 0.07, "Vzz_axis": "at right angles to c", "isotope": "61Ni", "quadrupole_coupling_size_MHz": 14.7, "highest_NQR_line_MHz": 7.37}, "Si1": {"Vzz_1e21_V_per_m2": -1.06, "asymmetry": 0.0}, "Si2": {"Vzz_1e21_V_per_m2": 2.17, "asymmetry": 0.32}}}, "ground_state": {"method": "r²SCAN", "program": "our DFT code", "energy_above_hull_meV_per_atom": 61, "magnetic_order": "none"}, "notes_on_the_results": {"notes": ["By Löwdin's projections, Ni1's d orbitals hold 8.89 electrons, and dxy + dx²−y² − (dxz + dyz)/2 − dz² is −0.07, with z along the axis of Vzz; Ni2's d orbitals hold 8.89 electrons, and dxy + dx²−y² − (dxz + dyz)/2 − dz² is −0.02, with z along the axis of Vzz. These counts move charge from anions to cations, so they compare only between sites with like neighbours, and to about 0.03 electron. A positive imbalance makes Vzz more positive, but uneven p orbitals, which aren't counted, often outweigh it.", "The gradient at Ni1 and Ni2 is less sure than the known error says. In our repeats of gradients over 0.3 × 10²¹ V/m² that passed our other checks, our DFT code's and VASP's sizes differed by over a quarter at 17 of 48 sites of Ni and 12 of 44 of Ir, against 4% of all others.", "At Sr, Si1 and Si2, a coarser mesh of k-points may change the gradient by up to a quarter, or by 0.04 × 10²¹ V/m² where it is small."]}, "run_times": {"this_property": ["Our DFT code, r²SCAN single point with electric field gradients (11 atoms, 1,700 k-points): 20 s on 16 vCPUs (AMD EPYC).", "Our DFT code, r²SCAN single point with electric field gradients (11 atoms, 832 k-points): 32 s on 4 vCPUs (AMD EPYC).", "Our DFT code, r²SCAN single point (11 atoms, 832 k-points): 35 s on 4 vCPUs (AMD EPYC).", "Together these used 9.8 vCPU-minutes."]}}